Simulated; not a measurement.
{"formula": "Mg2PtGe", "space_group": "P2_1/m", "property": "relaxed structure and formation energy", "method": {"name": "r²SCAN", "program": "our DFT code", "known_error": "On alloys and other crystals with few anions or none in our tests, it missed measured formation enthalpies by 0.05 eV per atom and volumes by 1.5% on average. Its competing phases and elements may have used any of our builds. Put on one zero, their energies agreed within 0.13 meV per atom in nine of ten, but about one magnetic run in fifty ended in another state."}, "notes": ["A learned potential took the relaxation's first steps, and DFT finished it. No distortion of lower symmetry was looked for, except any that an order of spins or orbitals brings, so the crystal may be unstable against one.", "The values with spin–orbit coupling rest on a further run, with no atom moved. All the others leave it out. In our tests on six compounds, our DFT code and VASP differed by 0.01 eV per atom on average in the coupling's effect on the formation energy.", "The hull is built from a list of measured and predicted phases of these elements, in the same method. Most of those were relaxed by a learned potential and then loosely by DFT, which in a few left the potential's cell as it was.", "In our tests the cohesive energies of 22 transition metals missed by 0.4 eV per atom on average, and a compound carries its elements' errors in proportion.", "The states at the Fermi level are averaged over about 0.1 eV.", "A label such as Mg1 counts that element's sites, in the structure's order.", "The formation energy is relative to hcp Mg, fcc Pt and diamond Ge."], "structure": {"cell": {"a": 5.356, "b": 4.267, "c": 6.638, "beta": 109.19}, "sites": [["Mg", "2e", 0.1351, 0.25, 0.423], ["Mg", "2e", 0.2461, 0.25, 0.9171], ["Pt", "2e", 0.605, 0.25, 0.3237], ["Ge", "2e", 0.6743, 0.25, 0.7506]], "relaxed_in": "r²SCAN", "before_relaxation": {"source": "a calculated one from the Alexandria database", "space_group": "P2_1/m", "cell": {"a": 5.418, "b": 4.302, "c": 6.589, "beta": 108.25}, "sites": [["Mg", "2e", 0.1372, 0.25, 0.4227], ["Mg", "2e", 0.239, 0.25, 0.9188], ["Pt", "2e", 0.6114, 0.25, 0.3225], ["Ge", "2e", 0.672, 0.25, 0.7532]]}}, "values": {"formation_energy_eV_per_atom": -0.562, "energy_above_hull_meV_per_atom": 57, "cohesive_energy_eV_per_atom": 3.81, "band_gap_eV": 0.0, "states_at_fermi_level_per_eV_per_atom": 0.38, "unenhanced_sommerfeld_coefficient_mJ_per_K2_per_mol_of_atoms": 0.91, "density_g_per_cm3": 7.33, "volume_Å3_per_atom": 17.91, "magnetic_order": "none", "formation_energy_with_spin_orbit_eV_per_atom": -0.547, "band_gap_with_spin_orbit_eV": 0.0, "states_at_fermi_level_with_spin_orbit_per_eV_per_atom": 0.38, "dimensions_of_bonding": 3, "is_polar": false, "nearest_neighbours_Å": {"Pt–Ge": 2.56, "Mg–Pt": 2.7}, "neighbours": {"Mg1": "4 Pt (1 at 2.70, 2 at 2.79 and 1 at 2.80 Å), 3 Ge (2 at 2.77 and 1 at 2.99 Å) and 5 Mg (2 at 2.94, 1 at 3.14 and 2 at 3.28 Å)", "Mg2": "3 Pt (1 at 2.75 and 2 at 2.93 Å), 4 Ge (1 at 2.85, 1 at 2.89 and 2 at 3.00 Å) and 5 Mg (1 at 3.14, 2 at 3.28 and 2 at 3.34 Å)", "Pt": "3 Ge (2 at 2.56 and 1 at 2.73 Å) and 7 Mg at 2.70 to 2.93 Å", "Ge": "3 Pt (2 at 2.56 and 1 at 2.73 Å) and 7 Mg at 2.77 to 3.00 Å"}, "shortest_distances_of_other_pairs_Å": {"Pt–Pt": 3.61, "Ge–Ge": 3.88}, "lowest_mixture_of_other_formulas": [{"formula": "Mg3Pt2Ge2", "space_group": "Pbcm", "share_of_atoms": 0.656, "formation_energy_eV_per_atom": -0.648, "structure_is_by_analogy": true}, {"formula": "Mg2Ge", "space_group": "Fm-3m", "share_of_atoms": 0.188, "formation_energy_eV_per_atom": -0.351, "structure_is_from": "the Materials Project"}, {"formula": "Mg3Pt2", "space_group": "C2/c", "share_of_atoms": 0.156, "formation_energy_eV_per_atom": -0.82, "structure_is_from": "our own calculations"}], "energy_above_that_mixture_meV_per_atom": 57}, "notes_on_the_results": {"notes": ["Another structure of this formula, one built by analogy with a form of Mg₂PtSi, in space group P6_3/mmc, lies 46 meV per atom below the crystal. That structure has a formation energy of −0.608 eV per atom and 17.6 Å³ per atom, and is listed with 8 atoms in its primitive cell. On its own mesh of k-points, that structure's gap is zero in r²SCAN.", "No lower state came from starting with parallel or opposed spins."]}, "run_times": {"relaxation_and_ground_state": ["The learned potential PET-MAD, first guess at the structure, which DFT may not use (8 atoms): 11 s on 4 vCPUs (AMD EPYC).", "Our DFT code, r²SCAN single point, 8 runs (8 atoms): from 10 s (216 k-points, light settings) to 26 s (216 k-points, spin-polarised, light settings) on 4 vCPUs (AMD EPYC), summing to 1.9 min.", "Our DFT code, r²SCAN single point, 5 runs: from 9 s (16 atoms, 120 k-points, spin-polarised, light settings) to 11 s (8 atoms, 616 k-points) on 16 vCPUs (AMD EPYC), summing to 48 s.", "Our DFT code, r²SCAN relaxation, 2 runs (8 atoms): 9 s (270 k-points, 6 steps) and 16 s (616 k-points, 4 steps) on 16 vCPUs (AMD EPYC).", "Our DFT code, r²SCAN single point with band energies (8 atoms, 288 k-points, bands at 420 k-points): 9 s on 16 vCPUs (AMD EPYC).", "Our DFT code, r²SCAN single point with density of states (8 atoms, 150 k-points, 1,200-point k-mesh for the density of states): 8 s on 16 vCPUs (AMD EPYC).", "Our DFT code, r²SCAN+SOC single point with density of states (8 atoms, 150 k-points, 1,200-point k-mesh for the density of states): 31 s on 16 vCPUs (Intel Xeon).", "Together these used 41 vCPU-minutes."]}}